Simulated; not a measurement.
{"formula": "SrGe3S4", "space_group": "Pm", "property": "dielectric response", "method": {"name": "r²SCAN perturbation theory, at 0 K", "program": "dft", "known_error": "In our tests against measurements, in r²SCAN, electronic permittivities of main-group and closed-shell compounds were typically 4% too high (65 crystals), and static ones from 20 to 40 were 16% off (20, mostly measured at room temperature)."}, "notes": ["In our tests on crystals that have gaps under 1.5 eV and no Pb or Bi, the electronic permittivity was up to 40% off.", "The indices and the reflectance, at normal incidence, hold well below the gap and above the vibrations, and the polarisability is by Clausius and Mossotti's relation. A single permittivity is a mean over directions, and the single index and the reflectance follow from the mean electronic permittivity. The principal indices are listed lowest first, and the birefringence is their spread.", "Tensors have x along a and y in the plane of a and b, and a Born tensor is that of the atom at its site's listed position, with a row for each direction of the field. An element's sites are numbered in the structure's order.", "The listed frequencies are harmonic, at Γ and transverse, with each degenerate set given once. Stability away from Γ wasn't calculated.", "The static permittivity is for a cell that keeps its shape, so it leaves out any part from a piezoelectric strain."], "caution": "Some of these results are doubtful; see the notes after them.", "structure": {"cell": {"a": 4.3, "b": 3.817, "c": 10.921, "beta": 91.49}, "sites": [["Sr", "1a", 0, 0, 0], ["Ge", "1a", 0.1774, 0, 0.5161], ["Ge", "1b", 0.5338, 0.5, 0.7159], ["Ge", "1b", 0.7737, 0.5, 0.2359], ["S", "1a", 0.4273, 0, 0.2316], ["S", "1a", 0.9023, 0, 0.7154], ["S", "1b", 0.4946, 0.5, 0.9287], ["S", "1b", 0.8477, 0.5, 0.4481]], "relaxed_in": "r²SCAN", "starting_structure": "a calculated one from the Open Quantum Materials Database"}, "values": {"static_permittivity": 22.8, "electronic_permittivity": 9.72, "ionic_permittivity": 13.0, "refractive_index": 3.12, "principal_refractive_indices": [2.895, 3.094, 3.346], "birefringence": 0.451, "reflectance_below_the_gap": 0.264, "electronic_polarisability_Å3_per_formula_unit": 31.8, "static_permittivity_tensor": [[16.3, 0, -4.6], [0, 26.4, 0], [-4.6, 0, 25.6]], "electronic_permittivity_tensor": [[9.52, 0, 0.24], [0, 11.2, 0], [0.24, 0, 8.43]], "born_charges_e": [{"site": "Sr", "mean": 2.79, "tensor": [[2.67, 0, 0.25], [0, 2.18, 0], [-0.1, 0, 3.51]]}, {"site": "Ge1", "mean": 2.91, "tensor": [[2.65, 0, -0.92], [0, 3.67, 0], [0.14, 0, 2.4]]}, {"site": "Ge2", "mean": 2.57, "tensor": [[1.94, 0, -0.3], [0, 3.3, 0], [-0.69, 0, 2.46]]}, {"site": "Ge3", "mean": 2.28, "tensor": [[1.42, 0, 0.97], [0, 3.37, 0], [0.51, 0, 2.07]]}, {"site": "S1", "mean": -2.79, "tensor": [[-2.3, 0, -0.02], [0, -4.1, 0], [0.01, 0, -1.98]]}, {"site": "S2", "mean": -2.85, "tensor": [[-2.85, 0, 0.73], [0, -3.71, 0], [0.62, 0, -1.99]]}, {"site": "S3", "mean": -2.5, "tensor": [[-2.06, 0, 0.01], [0, -1.7, 0], [0.2, 0, -3.74]]}, {"site": "S4", "mean": -2.4, "tensor": [[-1.46, 0, -0.7], [0, -3.01, 0], [-0.69, 0, -2.73]]}], "infrared_active_frequencies_cm-1": [48, 60, 69, 74, 84, 100, 111, 126, 130, 178, 183, 198, 214, 221, 222, 255, 259, 270, 282, 313, 356], "permittivity_that_each_adds": [3.74, 0.02, 0.05, 0.25, 0.35, 0.22, 0.13, 0.11, 0.99, 0.58, 1.58, 2.59, 0.15, 0.13, 0.37, 0.46, 0.21, 0.39, 0.3, 0.4, 0.02], "other_optical_frequencies_cm-1": [], "highest_polar_longitudinal_frequency_cm-1": 361}, "ground_state": {"method": "r²SCAN", "program": "dft", "energy_above_hull_meV_per_atom": 103, "magnetic_order": "none"}, "notes_on_the_results": {"notes": ["The k-mesh may be coarse for the vibrations. It wasn't refined further, since a small error in their forces would change the static permittivity by under 4%.", "The least direct gap is only 0.95 eV in r²SCAN, whose gaps are usually too narrow, so the electronic permittivity and the figures that grow with it may be too large. In our tests r²SCAN's ε∞ was 7% above measurement in GaAs, but 29% in Cu₂O, whose band edge has d states.", "Of the 13.0 that the ions add to the mean permittivity, 3.74 comes from the vibration at 48 cm⁻¹ (kinetic energy 56% Ge and 35% S), 2.59 from that at 198 cm⁻¹ (68% S and 32% Ge) and 1.58 from that at 183 cm⁻¹ (78% S and 22% Ge). The polar vibrations' mean frequency, weighted by what each adds and taken over inverse squares, is 81 cm⁻¹.", "The lowest optical vibration's kinetic energy is 56% Ge and 35% S, and the highest one's 77% S and 22% Ge.", "The remaining notes are on the crystal's structure and ground state.", "At its size, the gap in r²SCAN is typically 20 to 40% too narrow, by our tests, and can be under half the real one."]}, "run_times": {"this_property": ["r²SCAN DFPT Γ-point phonons, permittivity and Born charges with their ground state (8 atoms, 120 k-points, 360-point k-mesh for the density and further k-points of its own for the field's response): 2.7 min on 16 vCPUs (Intel Xeon)."]}}